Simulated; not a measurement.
{"formula": "LaAs", "space_group": "Fm-3m", "property": "a calculation that gave no result", "of": {"calculation": "the Boltzmann equation for a metal", "settings": {"spin-orbit": false, "functional": "r2SCAN"}}, "method": {"name": "An attempt at harmonic phonons and their coupling to the electrons by linear response in r²SCAN, without spin–orbit coupling, and then at the Boltzmann equation", "program": "dft"}, "caution": "The crystal's structure or ground state is in some doubt; see the notes after the results.", "structure": {"cell": {"a": 6.176}, "sites": [["La", "4a", 0, 0, 0], ["As", "4b", 0.5, 0.5, 0.5]], "relaxed_in": "r²SCAN+rVV10", "starting_structure": "a measured one from the Crystallography Open Database"}, "ground_state": {"method": "r²SCAN+rVV10", "program": "dft", "energy_above_hull_meV_per_atom": 0, "magnetic_order": "none"}, "notes_on_the_results": {"notes": ["No value is given. The calculation couldn't be completed. There were 2 runs, in which the phonons' mesh, the k-points and the Fermi surface's mesh stood for supercells of the following widths. At 13, 39 and 96 Å, the run couldn't be completed. At 18, 35 and 114 Å, the same happened. For the linear response, the crystal was first relaxed again in r²SCAN, where its volume is 1.2% larger. The second relaxation and the linear response have no dispersion forces.", "The remaining notes are on the crystal's structure and ground state.", "The ground state's bands, in r²SCAN+rVV10, touch or overlap only slightly, and that functional can close a real gap."]}, "run_times": {"this_calculation": ["r²SCAN single point (2 atoms, 6×6×6 k-mesh): 4 s on 4 vCPUs (AMD EPYC).", "r²SCAN relaxation, 2 runs (2 atoms): 6 s (12×12×12 k-mesh, 4 steps) and 7 s (15×15×15 k-mesh, 2 steps) on 4 vCPUs (AMD EPYC).", "r²SCAN DFPT electron–phonon coupling with its ground state, Boltzmann resistivity and Eliashberg equations, stopped by an error, 2 runs (2 atoms): 2.7 min (9×9×9 k-mesh, 3×3×3 q-mesh) and 6.7 min (8×8×8 k-mesh, 4×4×4 q-mesh) on 16 vCPUs (AMD EPYC).", "Together these used 2.5 vCPU-hours."]}}